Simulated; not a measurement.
{"formula": "BaSi6ON8", "space_group": "Imm2", "property": "point defect", "of": {"defect": "N on O's site"}, "method": {"name": "DD-RSH-CAM supercell at one k-point, with the atoms held where r²SCAN left them after a search in PBEsol, and corrected for its size", "program": "VASP 6.6.1, with our DFT code for the band gap and the permittivities, and pydefect 0.10.1 for the correction", "known_error": "This sort of defect wasn't checked systematically, but donors' levels deeper than 0.1 eV were 0.4 eV from measured ones on average, and anion vacancies' 0.2 eV."}, "notes": ["Charges from +1 to −1 were calculated, in a supercell of 64 atoms whose images lie 9.5 Å apart. There, at one mean-value k-point, away from Γ, VASP relaxed seven defect structures with PBEsol, and then, with r²SCAN, the best at each charge that the defect held. A relaxation stops, often at its first step in the second functional, once it is predicted to gain under 4 meV more in the first or 8 meV in the second, and that gain is counted. One that runs out of steps may have up to 50 meV left. The size correction (after Kumagai and Oba) uses a static permittivity of 11.3 to 11.9 by axis.", "Each charge's spin was chosen in PBEsol, at a k-point that splits degenerate levels, so a higher one may be the true one. Only the nearest neighbours are listed, so longer bonds may be left out.", "In our tests on nine oxides of Zn, Cd or main-group metals, DD-RSH-CAM's gap was always wider than the measured one, by 0.7 eV on average. So this gap may be too wide, and levels may lie nearer one edge or both than is given.", "The remaining notes are on the crystal's structure and ground state.", "The gap in r²SCAN is typically 20 to 30% too narrow, by our tests."], "caution": "Some of these results are doubtful; see the notes after them.", "values": {"host_band_gap_eV": 6.73, "stable_charges": [0, -1], "further_charges_may_be_stable": true, "transition_levels": [{"charges": "0/-1", "above_valence_band_eV": 2.28, "below_conduction_band_eV": 4.44}]}, "structure": {"cell": {"a": 8.12, "b": 9.717, "c": 4.841}, "sites": [["Ba", "2a", 0, 0, 0], ["Si", "4d", 0, 0.339, 0.4615], ["Si", "8e", 0.1959, 0.3406, 0.9653], ["O", "2b", 0, 0.5, 0.379], ["N", "4c", 0.2282, 0, 0.4356], ["N", "4d", 0, 0.3121, 0.8111], ["N", "8e", 0.1747, 0.2776, 0.3037]], "relaxed_in": "r²SCAN", "starting_structure": "a calculated one from the Materials Project"}, "ground_state": {"method": "r²SCAN", "program": "our DFT code", "energy_above_hull_meV_per_atom": 0, "magnetic_order": "none"}, "notes_on_the_results": {"notes": ["VASP then ran DD-RSH-CAM on three of the defect's structures and on the perfect cell, with the atoms held. Those are the states that were stable in r²SCAN or might become so, and the hybrid hasn't tested any other charge. The valence-band top is the perfect cell's highest level, moved by r²SCAN's step from its k-point to the true top, and the gap of 6.7 eV is DD-RSH-CAM's by our DFT code. DD-RSH-CAM's share of exact exchange falls from 100% at short range to 25% at long range, which is the inverse of the crystal's electronic permittivity, and is half way between at 0.3 Å.", "A charge of +1 isn't counted, since its last carriers may belong to the host, and stay near the defect only in so small a cell. But it may be a real state of the defect.", "As the Fermi level rises through the gap, the defect's charge seems to go from +1 to 0, then −1. (+1/0) isn't settled, and came out 0.40 eV above the valence-band top and 6.33 eV below the conduction-band bottom. (0/−1) lies 2.28 eV above the valence-band top and 4.44 eV below the conduction-band bottom.", "Counting from the valence-band top, the study from r²SCAN's energies, in HSE06's gap of 5.6 eV, has (0/−1) at 1.60 eV. That puts (0/−1) 4.02 eV below HSE06's conduction-band bottom.", "At a charge of −1, it has 2 Si at 1.62 Å, where O had 2 Si at 1.61 Å. At a charge of 0, with one unpaired electron and 73% of the atoms' spin on one N, it has 2 Si at 1.69 Å, where O had 2 Si at 1.61 Å. At a charge of +1, with two unpaired electrons and 34% of the atoms' spin on one N, it has 2 Si at 1.68 Å, where O had 2 Si at 1.61 Å.", "At a charge of +1, DD-RSH-CAM leaves a force of 0.8 eV/Å, net of any in the perfect cell, on an atom, so that state might gain up to some tenths of an eV by relaxing."]}, "run_times": {"this_property": ["Our DFT code, r²SCAN DFPT permittivity and Born charges with their ground state (16 atoms, 45 k-points, further k-points of its own for the field's response): 12 s on 16 vCPUs (AMD EPYC).", "Our DFT code, RPA@r²SCAN dielectric matrix at one q-point with its ground state (16 atoms, 3 k-points, 797 empty bands, 150 eV screening cutoff): 20 s on 16 vCPUs (AMD EPYC).", "Our DFT code, DD-RSH-CAM single point (16 atoms, 32 k-points): 41 s on 16 vCPUs (AMD EPYC).", "Our DFT code, DD-RSH-CAM's screened stand-in single point with band energies (16 atoms, 32 k-points, bands at 3 k-points): 68 s on 16 vCPUs (AMD EPYC).", "Our DFT code, r²SCAN single point (16 atoms, 45 k-points): 7 s on 4 vCPUs (AMD EPYC).", "Our DFT code, HSE06 single point with band energies (16 atoms, 32 k-points, bands at 3 k-points): 35 s on 16 vCPUs (AMD EPYC).", "Our DFT code, r²SCAN single point with band energies (16 atoms, 108 k-points, bands at 4 k-points): 18 s on 4 vCPUs (AMD EPYC).", "Our DFT code, r²SCAN DFPT Γ-point phonons, permittivity and Born charges with their ground state (16 atoms, 45 k-points, further k-points of its own for the field's response): 31 s on 16 vCPUs (AMD EPYC).", "pydefect, finite-size charge corrections, 9 runs: 1 to 3 s each on 4 vCPUs, summing to 18 s.", "Its runs, timed or not, include those on the perfect crystal, and the semilocal search for the defect's structures."]}}